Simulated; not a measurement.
{"step": "cyclo[CH2CHCHCHCH2CHCHCH]* → cyclo[CCHCH2CHCHCHCH2CH]* + H*", "face": "Rh(111)", "about": "Part of a network of reactions for the thermal atomic layer deposition of Rh on itself. The slab was cut from the crystal at rev-vdW-DF2's lattice (a = 3.811 Å), and is 6.6 Å thick, with its lowest 50% of atoms held. In rev-vdW-DF2's tests of this slab with Cl, CO and an adatom, a finer k-mesh than the energies' moved an energy of adsorption by up to 0.01 eV (0.6%), a wider cell (where the site was the same) by 0.04 eV (2.1%), and more held layers by 0.06 eV (3.0%), where the percentages are of those energies' mean size. The clean slab has no moment in rev-vdW-DF2, but r²SCAN+rVV10 has a magnetic state that is 3 meV an atom lower, which isn't used.", "method": "Plane-wave PAW DFT in our DFT code. rev-vdW-DF2 made the structures and vibrations, from starts that learned potentials proposed, and r²SCAN+rVV10, optB88-vdW and RPBE are single points on those structures. optB88-vdW is close kin to rev-vdW-DF2, so their agreement shows little, and RPBE has no dispersion, so it binds large fragments too weakly. A star marks what is adsorbed. Each fragment is alone in its cell on a clean face, where a film that grows is crowded and rough. Energies are electronic, with no zero-point energy unless they say so. The slab is Rh64, with its lowest 32 atoms held, in a cell of 1.01 nm² by 22.5 Å, with a dipole correction. Its k-mesh is 2×2 shifted for structures and 3×3 shifted for energies, which are extrapolated from a Gaussian smearing of 0.2 eV. Each energy had a search for lower electronic states. rev-vdW-DF2's also tested for a magnet, and the other methods have spin only where it found one. Wavenumbers are with the slab held still, so by the reduced mass the stretch of a bond to one of its atoms is too low, by up to about half where that atom is much the lighter. Reactants and products are each at their lowest found, and apart, from runs that aren't among those timed here. Atoms count as bonded within 1.22 times the sum of their covalent radii plus 0.1 Å, and hollows of different stacking aren't told apart.", "search": "The learned potential PET-MAD began 18 scans and 40 guesses with the bonds half made, and refined the lowest, which it also tried at 24 other places. Another learned potential climbed from 32 copies of the lowest tops. DFT tried 1 of the lowest paths, and a lower one may exist. Moves between sites and conformers are taken to be faster than the step. One calculator jumped between all these structures, which is the likely cause of any warning on its trajectory's energy.", "known_errors": ["Against 15 barriers of small molecules on Ru, Rh, Ir and NiAl, derived from measurements (three are those of functionals that match molecular beams, one of them RPBE), the mean absolute error was 0.41 eV (46% of the mean size) in rev-vdW-DF2, 0.50 (55%) in r²SCAN+rVV10, 0.35 (39%) in optB88-vdW and 0.16 (18%) in RPBE. On average rev-vdW-DF2 put the 7 from the gas 0.56 eV (77%) too low, the 5 splittings on the surface 0.29 eV (31%) too low and the 3 recombinations 0.28 eV (22%) too high. In rev-vdW-DF2, 29 differences between them of over 0.2 eV (0.87 on average) were 58% off, and 86% had the right sign. So rev-vdW-DF2 missed our pass mark (0.2 eV and 25%, with differences under 50% off and 85% right in sign). RPBE met it. Trends between faces are barely tested. No measured case had a halogen, a precursor or a large ligand, or was on Mo or a silicide.", "A random 162 steps were searched again on PET-MAD alone, about three times as hard and from another seed. In rev-vdW-DF2 its top was over 0.1 eV lower (about 14% of a typical barrier) in 24, and that much higher in 11. Only 10 of the lower ones were converged saddles that lead to the products, and those were at most 0.5 eV lower.", "As a test of the program alone, VASP made r²SCAN+rVV10 single points on the same structures for 1099 steps of smaller fragments without spin. Its barriers differed from our DFT code's by a mean 0.004 eV (0.6% of their mean size), and by at most 0.03."], "outcome": "The top is a saddle that was converged on DFT's forces, with a negative curvature along its mode. DFT relaxations from its two sides gave the structures before and after it. Those could stop at 0.05 eV/Å, so either may be a shelf and no true minimum.", "top_above_the_reactants_eV": {"rev-vdW-DF2": 0.55, "r²SCAN+rVV10": 0.55, "optB88-vdW": 0.62, "RPBE": 0.61, "range": "0.07 eV, 12% of their mean size (0.07 eV without RPBE)"}, "reaction_energy_eV": {"rev-vdW-DF2": 0.06, "r²SCAN+rVV10": 0.03, "optB88-vdW": 0.13, "RPBE": 0.11, "range": "0.10 eV, of values near zero (0.10 eV without RPBE)", "signs": "too near zero to tell"}, "rates": {"about": "By transition-state theory, at kT/h over the highest in free energy of the top and the two sides, with no tunnelling, diffusion or count of equivalent paths. Where two fragments meet, a constant is per site, and is to be multiplied by both coverages. The adsorbate's atoms vibrate harmonically on a rigid slab, with imaginary modes and those under 50 cm⁻¹ raised to that, which understates the entropy of what is loosely bound.", "°C": [200, 300, 400], "forward": {"rev-vdW-DF2_zero_point_change_to_the_top_eV": -0.16, "rev-vdW-DF2_prefactor_over_the_top_at_300_°C_per_s": "6.7e+12", "log10_rate_constant_per_s": {"rev-vdW-DF2": [8.6, 9.4, 10.0], "r²SCAN+rVV10": [8.5, 9.4, 9.9], "optB88-vdW": [7.8, 8.7, 9.4], "RPBE": [7.9, 8.8, 9.5], "range": [0.8, 0.7, 0.6], "range_without_RPBE": [0.8, 0.7, 0.6]}}, "backward": {"rev-vdW-DF2_zero_point_change_to_the_top_eV": 0.0, "rev-vdW-DF2_prefactor_over_the_top_at_300_°C_per_s": "1.1e+13", "log10_rate_constant_per_s": {"rev-vdW-DF2": [7.8, 8.7, 9.4], "r²SCAN+rVV10": [7.4, 8.4, 9.1], "optB88-vdW": [7.8, 8.7, 9.4], "RPBE": [7.6, 8.6, 9.3], "range": [0.4, 0.3, 0.3], "range_without_RPBE": [0.4, 0.3, 0.3]}}}, "in_rev-vdW-DF2": {"apart": {"cyclo[CH2CHCHCHCH2CHCHCH]*": "C to 1 Rh (×6)", "cyclo[CCHCH2CHCHCHCH2CH]*": "C to 3 Rh; C to 1 Rh (×5)", "H*": "H to 3 Rh"}, "along_the_path": {"before": {"eV_against_the_top_on_the_structures_mesh": -0.53, "parting_C1–H2_Å": 1.11, "bonded": "C to 1 Rh (×6)"}, "top": {"eV_against_the_top_on_the_structures_mesh": 0.0, "parting_C1–H2_Å": 1.62, "bonded": "C to 2 Rh; H to 1 Rh; C to 1 Rh (×5)"}, "after": {"eV_against_the_top_on_the_structures_mesh": -0.52, "parting_C1–H2_Å": 3.07, "bonded": "C to 2 Rh; H to 3 Rh; C to 1 Rh (×5)"}}, "at_the_top": {"bonds_to_the_slab_Å": {"C1–Rh(s)": [2.1, 2.17], "H2–Rh(s)": [1.62], "C3–Rh(s)": [2.12], "C8–Rh(s)": [2.15], "C10–Rh(s)": [2.3], "C12–Rh(s)": [2.14], "C17–Rh(s)": [2.11]}, "own_bonds_Å": {"C1–C3": 1.44, "C3–C5": 1.53, "C5–C8": 1.53, "C8–C10": 1.45, "C10–C12": 1.43, "C12–C14": 1.52, "C1–C17": 1.46, "C14–C17": 1.52}, "bader_charge_e": -0.28, "bader_charges_e": {"C1": -0.18, "C3": -0.09, "C5": 0.06, "C8": -0.07, "C10": -0.1, "C12": -0.08, "C14": 0.06, "C17": -0.06}, "work_function_eV": {"clean": 5.43, "with_it": 4.25}, "d_band_centre_of_the_bonded_atoms_when_clean_eV": -1.77, "largest_move_of_a_slab_atom_Å": 0.21, "wavenumbers_cm-1": "787i 82 144 158 217 244 290 314 364 365 400 411 504 515 560 598 637 680 734 780 791 802 840 857 887 905 946 982 1013 1041 1118 1167 1208 1221 1239 1269 1286 1326 1337 1353 1377 1390 1409 1417 1861 2851 2861 2873 2902 2952 2957 2969 2972 2987", "structure_Å": "C1 0.00 0.00 1.72; H2 -1.29 -0.98 1.81; C3 -0.42 1.34 2.04; H4 -1.51 1.45 2.12; C5 0.32 2.42 2.83; H6 0.57 2.04 3.84; H7 -0.43 3.22 2.99; C8 1.55 3.10 2.24; H9 1.67 4.12 2.64; C10 2.83 2.42 2.15; H11 3.70 3.10 2.22; C12 3.17 1.03 2.26; H13 4.23 0.89 2.47; C14 2.33 -0.08 2.89; H15 3.03 -0.89 3.13; H16 1.93 0.27 3.87; C17 1.21 -0.72 2.09; H18 0.99 -1.73 2.46; Rh(s) -1.05 -1.01 0.21; Rh(s) 0.26 1.34 0.02; Rh(s) 1.59 3.63 0.15; Rh(s) 3.03 1.30 0.14; Rh(s) 1.68 -1.05 0.05"}}, "run_times": ["a search for a fragment's poses with the learned potential PET-MAD (82 atoms): 718 s on 16 vCPUs (AMD EPYC).", "a search for a step's saddles with the learned potential PET-MAD (82 atoms): 912 s on 16 vCPUs (AMD EPYC).", "rev-vdW-DF2 search for a saddle and its ends in our DFT code, with the learned potential PET-MAD choosing the steps (82 atoms): 466 s on 16 vCPUs (AMD EPYC).", "rev-vdW-DF2 relaxation of a slab in our DFT code (64 atoms): 27 s on 16 vCPUs (AMD EPYC).", "rev-vdW-DF2 single point on a slab in our DFT code, with a search for lower electronic states, 3 runs (64 to 82 atoms): 21 to 471 s each on 16 vCPUs (AMD EPYC).", "r²SCAN+rVV10 single point on a slab in our DFT code, with a search for lower electronic states, 2 runs (64 to 82 atoms): 103 to 190 s each on 16 vCPUs (AMD EPYC).", "optB88-vdW single point on a slab in our DFT code, with a search for lower electronic states, 2 runs (64 to 82 atoms): 43 to 73 s each on 16 vCPUs (AMD EPYC).", "RPBE single point on a slab in our DFT code, with a search for lower electronic states, 2 runs (64 to 82 atoms): 26 to 48 s each on 16 vCPUs (AMD EPYC).", "searches for saddles and their ends with a learned potential, and not DFT (82 atoms): 14 s on one shared H100.", "rev-vdW-DF2 force constants of an adsorbate by finite differences in our DFT code, 3 runs (82 atoms): 528 to 694 s each on 16 vCPUs (AMD EPYC)."]}